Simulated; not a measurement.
{"formula": "HgGa2S4", "space_group": "I-4", "property": "an insulator's quasiparticle gap, as photoemission measures it", "method": {"name": "G₀W₀, starting from the crystal as relaxed in r²SCAN", "program": "dft", "settings": {"start": "PBE"}, "as_run": ["G₀W₀ from PBE, by the DFT code, on the structure that r²SCAN relaxed in the DFT code, with the screening's full dependence on frequency and without spin–orbit coupling or phonons."], "by_quantity": ["band gap, least direct gap: G₀W₀ from PBE"], "in_general": "One step of many-body perturbation theory corrects a starting functional's band edges for screened exchange and correlation. Excitons, phonons and spin–orbit coupling, which usually lower absorption edges, are left out. Started from r²SCAN it averaged 0.1 eV above 24 simple solids' measured gaps, and started from HSE06 0.3, scattering by 0.2. From r²SCAN, shallow filled d levels left gaps too narrow, by 1.4 eV in CuCl and 0.5 in ZnO, probably partly because our basis is incomplete. The DFT code calculates the quasiparticle levels. Our own scripts extrapolate them in plane waves and k-points, interpolate the corrections onto the crystal's denser bands, and for heavy atoms may estimate spin–orbit coupling from its effect in r²SCAN.", "caveats": ["One step of GW depends on its start. From PBE it usually leaves gaps too narrow, most with shallow filled d levels, or where it more than doubles PBE's gap."]}, "notes": ["G₀W₀ from PBE, by the DFT code, on the structure that r²SCAN relaxed in the DFT code, with the screening's full dependence on frequency and without spin–orbit coupling or phonons."], "structure": {"cell": {"a": 5.588, "c": 10.26}, "sites": [["Hg", "2a", 0, 0, 0], ["Ga", "2b", 0, 0, 0.5], ["Ga", "2c", 0, 0.5, 0.25], ["S", "8g", 0.2306, 0.2269, 0.6365]], "relaxed_in": "r²SCAN", "starting_structure": "a measured one from the Crystallography Open Database"}, "values": {"band_gap_by_G₀W₀_from_PBE_in_eV": 2.67, "least_direct_gap_by_G₀W₀_from_PBE_in_eV": 2.67, "excess_of_the_least_direct_gap_over_the_band_gap_by_G₀W₀_from_PBE_in_eV": 0}, "notes_on_the_results": {"notes": ["Band gap by G₀W₀: 2.67 eV, direct, at Γ.", "In PBE, G₀W₀'s two edge states lie 1.66 eV apart. With bare exact exchange in place of PBE's exchange and correlation they would lie 8.1 eV apart, so screening takes back 5.4 eV. The quasiparticles' weights Z are 0.75 at the top and 0.79 at the bottom.", "Convergence: 64 k-points, with the screening and the empty bands cut off at 100 eV, give an unconverged 2.61 eV. Extrapolating the mesh, from 32 and 64 points, changes that by +0.01 eV. Extrapolating the basis, by runs with harder PAW files and cutoffs of up to 260 eV on a coarser mesh, and by a remainder that is fitted to higher cutoffs in small cells, changes it by +0.05 eV. The numerical error is about ±0.06 eV, mostly from the basis.", "Spin–orbit coupling changes r²SCAN's gap by under 0.02 eV."], "on_the_method": {"caveats": ["The numerical error is about ±0.06 eV, mostly from the basis."], "uncertainty_of_the_calculation": {"band gap": "0.06 eV"}}}, "run_times": {"this_calculation": ["G₀W₀@PBE quasiparticle energies with their ground state, 6 runs (7 atoms): from 11 s (4 k-points, 399 bands, 100 eV screening cutoff) to 5.8 min (4 k-points, 1,568 bands, 260 eV screening cutoff) on 4 vCPUs (AMD EPYC), summing to 12 min.", "G₀W₀@PBE quasiparticle energies with their ground state (7 atoms, 4×4×4 k-mesh, 399 bands, 100 eV screening cutoff): 5.3 min on 16 vCPUs (AMD EPYC).", "r²SCAN single point with band energies, 2 runs (7 atoms, 4×4×4 k-mesh): 4 s (bands at 4 k-points) and 8 s (bands at 5 k-points) on 4 vCPUs (AMD EPYC).", "r²SCAN+SOC single point with band energies (7 atoms, 4×4×4 k-mesh, with a search for the band edges over many further k-points): 8 s on 16 vCPUs (AMD EPYC).", "Together these used 2.3 vCPU-hours."]}}